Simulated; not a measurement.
{"formula": "Na4Br3Cl", "space_group": "Pm-3m", "property": "spin–orbit splittings at the band edges", "method": {"name": "r²SCAN with spin–orbit coupling", "program": "dft", "known_error": "In our tests on 11 semiconductors with no atom heavier than tellurium, r²SCAN's split-off energies were typically 5% under the measured ones (in Carrier and Wei, arXiv:cond-mat/0403409), while its gaps are usually too narrow, and its spin splittings have had only one test against measurement (Sakano et al., arXiv:1205.3005)."}, "notes": ["The bands, and so the gap, were made self-consistent with spin–orbit coupling, with no atom moved.", "The crystal has an inversion, which with time reversal keeps every level twofold, so no band's spins are split.", "The remaining notes are on the crystal's structure and ground state.", "The gap of a halide in r²SCAN+rVV10 is typically 25 to 35% too narrow, by our tests."], "values": {"r²SCAN_gap_without_the_coupling_eV": 5.27, "r²SCAN_gap_with_the_coupling_eV": 5.12, "valence_top_at": "Γ", "conduction_bottom_at": "Γ", "valence_split_off_energy_eV": 0.45, "valence_spin_splitting_meV": 0, "valence_spin_splitting_coefficient_α_eV_Å": 0, "conduction_spin_splitting_meV": 0, "conduction_spin_splitting_coefficient_α_eV_Å": 0}, "structure": {"cell": {"a": 5.823}, "sites": [["Na", "1a", 0, 0, 0], ["Na", "3c", 0, 0.5, 0.5], ["Br", "3d", 0.5, 0, 0], ["Cl", "1b", 0.5, 0.5, 0.5]], "relaxed_in": "r²SCAN+rVV10", "starting_structure": "a calculated one from the Alexandria database"}, "ground_state": {"method": "r²SCAN+rVV10", "program": "dft", "energy_above_hull_meV_per_atom": 9, "magnetic_order": "none"}, "notes_on_the_results": {"notes": ["Without the coupling, the valence edge at Γ is a threefold level. With it, the edge there is fourfold, counting spins, and a twofold level lies 447 meV lower, which is the split-off energy.", "Without the coupling, the conduction edge isn't a threefold level that lies clear of the other bands, so it gets no split-off energy."]}, "run_times": {"this_property": ["r²SCAN single point, 2 runs (8 atoms): 7 s (54 k-points) and 10 s (256 k-points) on 4 vCPUs (Intel Xeon).", "r²SCAN single point with band energies, 2 runs (8 atoms, 54 k-points): 8 s (bands at 2 k-points) and 9 s (bands at 19 k-points) on 4 vCPUs (Intel Xeon).", "r²SCAN+SOC single point with band energies (8 atoms, 54 k-points, with a search for the band edges over many further k-points): 3 s on 16 vCPUs (AMD EPYC).", "Together these used 3.1 vCPU-minutes."]}}